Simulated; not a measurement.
{"formula": "Ti2FeNiPt2Al2", "space_group": "P-4m2", "property": "electric field gradients and quadrupole couplings", "method": {"name": "r²SCAN", "program": "dft", "known_error": "These runs use the DFT code's usual PAW data, as the ground state did."}, "notes": ["The gradients are for atoms at rest. Vzz is the tensor's principal value of largest size. A coupling is the size of eQVzz/h, for the isotope's tabulated quadrupole moment Q (Stone, IAEA, INDC(NDS)-0833, 2021). A site's number counts its element's sites in the structure's order.", "Spin–orbit coupling is left out, which can move the gradients at and beside Pt. In our tests it moved some heavy elements' by next to nothing, and Bi's in Bi₂Se₃ by over half.", "The gradients are those of the magnetic state, whose order, uneven filling of the orbitals or slight distortion can give a site a gradient or an asymmetry that the structure's symmetry forbids. Where it makes a site's atoms differ, the largest is given. An NQR line leaves out the hyperfine field of that order, which would split it.", "The remaining notes are on the crystal's structure and ground state.", "r²SCAN can give a metal moments that are too large, or that the real one lacks, and can choose the wrong order."], "caution": "Some of these results are doubtful; see the notes after them.", "structure": {"cell": {"a": 4.282, "c": 6.075}, "sites": [["Ti", "2g", 0, 0.5, 0.2488], ["Fe", "1a", 0, 0, 0], ["Ni", "1c", 0.5, 0.5, 0.5], ["Pt", "1b", 0.5, 0.5, 0], ["Pt", "1d", 0, 0, 0.5], ["Al", "2g", 0, 0.5, 0.7489]], "relaxed_in": "r²SCAN", "starting_structure": "a calculated one from the Open Quantum Materials Database"}, "values": {"sites": {"Ti": {"Vzz_1e21_V_per_m2": -0.79, "asymmetry": 0.9, "isotope": "49Ti", "quadrupole_coupling_size_MHz": 4.7, "highest_NQR_line_MHz": 0.919}, "Fe": {"Vzz_1e21_V_per_m2": 0.09, "asymmetry": 0.0}, "Ni": {"Vzz_1e21_V_per_m2": null}, "Pt1": {"Vzz_1e21_V_per_m2": 5.62, "asymmetry": 0.0, "Vzz_axis": "along c"}, "Pt2": {"Vzz_1e21_V_per_m2": -5.31, "asymmetry": 0.0, "Vzz_axis": "along c"}, "Al": {"Vzz_1e21_V_per_m2": -0.29, "asymmetry": 0.8, "isotope": "27Al", "quadrupole_coupling_size_MHz": 1.02, "highest_NQR_line_MHz": 0.279}}}, "ground_state": {"method": "r²SCAN", "program": "dft", "energy_above_hull_meV_per_atom": 0, "magnetic_order": "antiferromagnetic"}, "notes_on_the_results": {"notes": ["In 10²¹ V/m², Vzz comes out as +0.02 (asymmetry 0.00) at Ni. That isn't given as a value, since it changes much with the k-points.", "By Löwdin's projections in the DFT code, Pt1's d orbitals hold 8.91 electrons, and dxy + dx²−y² − (dxz + dyz)/2 − dz² is −0.03, with z along the axis of Vzz; Pt2's d orbitals hold 8.94 electrons, and dxy + dx²−y² − (dxz + dyz)/2 − dz² is +0.03, with z along the axis of Vzz. These counts move charge from anions to cations, so they compare only between sites with like neighbours, and to about 0.03 electron. A positive imbalance makes Vzz more positive, but uneven p orbitals, which aren't counted, often outweigh it.", "The gradient at Pt1 and Pt2 is what is left of large parts that cancel.", "At Ti, Fe and Al, a coarser mesh of k-points may change the gradient by up to a quarter, or by 0.04 × 10²¹ V/m² where it is small.", "We haven't compared a gradient at Pt1 and Pt2 with measurement, so the known error doesn't cover it.", "Where the asymmetry is near 1, Vzz's sign and axis say little."]}, "run_times": {"this_property": ["r²SCAN single point with electric field gradients (16 atoms, 864 k-points, spin-polarised): 2.1 min on 16 vCPUs (Intel Xeon).", "r²SCAN single point with electric field gradients on a coarser k-mesh as a check (16 atoms, 392 k-points, spin-polarised): 7.1 min on 4 vCPUs (Intel Xeon).", "r²SCAN single point (16 atoms, 392 k-points, spin-polarised): 90 s on 16 vCPUs (AMD EPYC).", "Together these used 87 vCPU-minutes."]}}